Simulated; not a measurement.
{"formula": "Na4Ac3NpS8", "space_group": "R-3m", "property": "electric field gradients and quadrupole couplings", "method": {"name": "r²SCAN+rVV10", "program": "dft", "known_error": "In our tests on 74 crystals, none a known magnet or with a U, 83 quadrupole couplings lay typically 10% from the measured ones, but small ones can be far off, and in four salts with nearly degenerate d orbitals Fe's Mössbauer splittings were mostly 1.6 to 3 times too large."}, "notes": ["The gradients are for atoms at rest. Vzz is the tensor's principal value of largest size. A coupling is the size of eQVzz/h, for the isotope's tabulated quadrupole moment Q (Stone, IAEA, INDC(NDS)-0833, 2021). A site's number counts its element's sites in the structure's order.", "Spin–orbit coupling is left out, which can move the gradients at and beside Np. In our tests it moved some heavy elements' by next to nothing, and Bi's in Bi₂Se₃ by over half.", "We haven't compared a gradient at Ac with measurement, so the known error doesn't cover it.", "The gradients are those of the magnetic state, whose order, uneven filling of the orbitals or slight distortion can give a site a gradient or an asymmetry that the structure's symmetry forbids. Where it makes a site's atoms differ, the largest is given. An NQR line leaves out the hyperfine field of that order, which would split it.", "The remaining notes are on the crystal's structure and ground state.", "A partly filled 5f shell has several states in r²SCAN, and a calculation can end in one that is up to 0.1 eV per atom above the lowest, with another gap and another ranking of the magnetic orders.", "The ground state's moments on neptunium are the spins alone, without the orbital moments that spin–orbit coupling brings. The real moments on neptunium, and their order, may be quite different, or they may vanish.", "r²SCAN puts the filled 5f levels of neptunium too high and the empty ones too low, so the real gap may be much wider than r²SCAN's.", "With spin–orbit coupling a gap in r²SCAN+rVV10 is usually too narrow, so it needn't be nearer the real one than the gap without.", "r²SCAN+rVV10 can choose the wrong magnetic order, or give one to a crystal that really has none."], "caution": "Some of these results are doubtful; see the notes after them.", "values": {"sites": {"Na1": {"Vzz_1e21_V_per_m2": 0.181, "asymmetry": 0.0, "Vzz_axis": "along c", "isotope": "23Na", "quadrupole_coupling_size_MHz": 0.456, "highest_NQR_line_MHz": 0.228}, "Na2": {"Vzz_1e21_V_per_m2": -0.142, "asymmetry": 0.89, "Vzz_axis": "at 55° to its shortest bond (to S)", "isotope": "23Na", "quadrupole_coupling_size_MHz": 0.356, "highest_NQR_line_MHz": 0.201}, "Ac": {"Vzz_1e21_V_per_m2": 13.2, "asymmetry": 0.34}, "Np": {"Vzz_1e21_V_per_m2": null}, "S1": {"Vzz_1e21_V_per_m2": 0.27, "asymmetry": 0.0, "isotope": "33S", "quadrupole_coupling_size_MHz": 0.453, "highest_NQR_line_MHz": 0.227}, "S2": {"Vzz_1e21_V_per_m2": 1.38, "asymmetry": 0.19, "isotope": "33S", "quadrupole_coupling_size_MHz": 2.32, "highest_NQR_line_MHz": 1.16}}}, "structure": {"cell": {"a": 8.569, "c": 19.736}, "sites": [["Na", "3a", 0, 0, 0], ["Na", "9e", 0.5, 0, 0], ["Ac", "9d", 0.5, 0, 0.5], ["Np", "3b", 0, 0, 0.5], ["S", "6c", 0, 0, 0.2494], ["S", "18h", 0.1607, 0.8393, 0.5802]], "relaxed_in": "r²SCAN+rVV10", "starting_structure": "a calculated one from the Alexandria database"}, "ground_state": {"method": "r²SCAN+rVV10", "program": "dft", "energy_above_hull_meV_per_atom": 14, "magnetic_order": "ferromagnetic", "kind_of_order_is_decided_in_this_method": false}, "notes_on_the_results": {"notes": ["In 10²¹ V/m², Vzz comes out as +12.3 (asymmetry 0.00) at Np. That isn't given as a value, since the f shell may be partly filled, and this calculation can't be relied on for which of its orbitals are filled.", "Where the asymmetry is near 1, Vzz's sign and axis say little.", "The remaining notes are on the crystal's structure and ground state.", "The magnetic order is undecided, since the lowest states are too close to rank with confidence.", "The gap depends on the order: in r²SCAN+rVV10 and on the same k-points, another state, with opposed spins and no net moment, has a gap that is 0.07 eV wider."]}, "run_times": {"this_property": ["r²SCAN+rVV10 single point with electric field gradients (16 atoms, 98 k-points, spin-polarised): 58 s on 16 vCPUs (Intel Xeon)."]}}